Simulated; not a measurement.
{"material": "amorphous Ti₀.₇Hf₀.₃O₁.₇₁N₀.₁₉ on 4H-SiC", "family": "amorphous insulators on GaN and silicon carbide", "design": {"channel": "4H-SiC", "host": "Ti", "guest": "Hf", "share": 0.3, "nitrogen": 0.1}, "what": "one periodic stack of amorphous Ti₀.₇Hf₀.₃O₁.₇₁N₀.₁₉ and 4H-SiC(0001), with two interfaces", "formula": "Hf10Ti23C120H24N8O66Si120", "method": "Quenched from the melt with the learned potential PET-MAD, and partly relaxed in r²SCAN with the channel's inner planes held. The barriers use this stack's line-up, HSE06 edges for the channel, and dielectric-dependent PBE0 edges for the vibrating glass. The channel is two mirrored halves, whose backs are capped with hydrogen and face each other across a gap.", "check_against_measurements": {"summary": "Barriers for holes were compared with 18 photoemission values from three groups, mostly of simple oxides on GaN. A change of insulator within one group's values was 0.63 eV off, against 1.03 eV for predicting no change, but among the metal oxides alone it was hardly better than predicting no change. Barriers for electrons failed the same check (1.6 eV off, no better than no change), and oxynitrides, the interface's own dipole and the other properties are unchecked.", "properties": {"barrier for holes": {"bar": "missed, with an error in a change of 0.63 eV, where 0.5 was allowed and predicting no change gives 1.03", "least_change_taken_as_resolved": "0.65 eV"}}, "failed": {"barrier for electrons": "an error in a change of 1.63 eV, against a bar of 0.50 and 1.60 for predicting no change"}}, "known_limit": "Against 12 measured cases on GaN and SiC, ten of this method's conduction edges were within about 0.8 eV, as often high as low. MgO's was about 3 eV too low, and that of an oxide of Al and Ti 1.5 eV too high. So a change in the barrier for electrons between insulators was no better than predicting none.", "caveats": ["By our own rule, a cell is partly crystallised if its cations' strongest Bragg peak is over half a perfect crystal's. Glassy ones have 0.15 to 0.4 of it, and some lie between.", "The hybrid's gaps of these glasses can miss those of real films by about 2 eV either way. Silica's is 9.9 eV against a measured 8.9 (Afanas'ev and Stesmans, 2000), and MgO's barriers on GaN are 2.3 eV for holes and 0.1 for electrons, against a measured 1.2 and 2.8 (Supardan and colleagues, 2019)."], "quench_ps": 13.8, "partly_crystallised": false, "strongest_bragg_peak_of_the_cations": 0.332, "barriers_ev": {"electrons": -0.196, "holes": 1.302}, "r2scan_gap_at_one_k_point_ev": 1.741, "largest_force_left_ev_angstrom": 0.182, "structure_from_learned_potential": {"lattice_angstrom": [[9.228, 5.328, 0.0], [-9.228, 5.328, 0.0], [0.0, 0.0, 43.225]], "sites_fractional": [["Si", 0.9956, 0.4988, 0.635], ["Si", 0.1688, 0.8432, 0.6368], ["Si", 0.0006, 0.0034, 0.6335], ["Si", 0.1628, 0.3348, 0.6333], ["Si", 0.3318, 0.6667, 0.6336], ["Si", 0.335, 0.1715, 0.6332], ["Si", 0.4941, 0.5003, 0.636], ["Si", 0.6653, 0.8334, 0.6332], ["Si", 0.5012, 0.0006, 0.6334], ["Si", 0.6624, 0.3366, 0.6353], ["Si", 0.8316, 0.6668, 0.6345], ["Si", 0.833, 0.1691, 0.6347], ["C", 0.1642, 0.6709, 0.6219], ["C", 0.3345, 0.0031, 0.6199], ["C", 0.1664, 0.1684, 0.6193], ["C", 0.3308, 0.5005, 0.6192], ["C", 0.4992, 0.8331, 0.6188], ["C", 0.4989, 0.3373, 0.6195], ["C", 0.664, 0.6656, 0.6202], ["C", 0.8329, 0.002, 0.6197], ["C", 0.6668, 0.1704, 0.6203], ["C", 0.8311, 0.5008, 0.62], ["C", 0.9997, 0.8351, 0.6202], ["C", 0.9971, 0.3348, 0.6189], ["Si", 0.1658, 0.6676, 0.5768], ["Si", 0.3333, 0.0002, 0.576], ["Si", 0.1666, 0.167, 0.5756], ["Si", 0.3332, 0.5, 0.5758], ["Si", 0.4998, 0.833, 0.5755], ["Si", 0.5, 0.3343, 0.576], ["Si", 0.6658, 0.6659, 0.5762], ["Si", 0.8334, 0.0005, 0.5758], ["Si", 0.6669, 0.1678, 0.5762], ["Si", 0.8328, 0.4999, 0.5762], ["Si", 0.0002, 0.8334, 0.5762], ["Si", 0.9992, 0.3336, 0.5757], ["C", 0.1667, 0.5, 0.5613], ["C", 0.3333, 0.8333, 0.5613], ["C", 0.1667, 1.0, 0.5613], ["C", 0.3333, 0.3333, 0.5613], ["C", 0.5, 0.6667, 0.5613], ["C", 0.5, 0.1667, 0.5613], ["C", 0.6667, 0.5, 0.5613], ["C", 0.8333, 0.8333, 0.5613], ["C", 0.6667, 1.0, 0.5613], ["C", 0.8333, 0.3333, 0.5613], ["C", 0.0, 0.6667, 0.5613], ["C", 0.0, 0.1667, 0.5613], ["Si", 0.1667, 0.5, 0.5175], ["Si", 0.3333, 0.8333, 0.5175], ["Si", 0.1667, 1.0, 0.5175], ["Si", 0.3333, 0.3333, 0.5175], ["Si", 0.5, 0.6667, 0.5175], ["Si", 0.5, 0.1667, 0.5175], ["Si", 0.6667, 0.5, 0.5175], ["Si", 0.8333, 0.8333, 0.5175], ["Si", 0.6667, 1.0, 0.5175], ["Si", 0.8333, 0.3333, 0.5175], ["Si", 0.0, 0.6667, 0.5175], ["Si", 0.0, 0.1667, 0.5175], ["C", 0.1667, 0.6667, 0.5029], ["C", 0.3333, 0.0, 0.5029], ["C", 0.1667, 0.1667, 0.5029], ["C", 0.3333, 0.5, 0.5029], ["C", 0.5, 0.8333, 0.5029], ["C", 0.5, 0.3333, 0.5029], ["C", 0.6667, 0.6667, 0.5029], ["C", 0.8333, 0.0, 0.5029], ["C", 0.6667, 0.1667, 0.5029], ["C", 0.8333, 0.5, 0.5029], ["C", 0.0, 0.8333, 0.5029], ["C", 0.0, 0.3333, 0.5029], ["Si", 0.1667, 0.6667, 0.4592], ["Si", 0.3333, 0.0, 0.4592], ["Si", 0.1667, 0.1667, 0.4592], ["Si", 0.3333, 0.5, 0.4592], ["Si", 0.5, 0.8333, 0.4592], ["Si", 0.5, 0.3333, 0.4592], ["Si", 0.6667, 0.6667, 0.4592], ["Si", 0.8333, 0.0, 0.4592], ["Si", 0.6667, 0.1667, 0.4592], ["Si", 0.8333, 0.5, 0.4592], ["Si", 0.0, 0.8333, 0.4592], ["Si", 0.0, 0.3333, 0.4592], ["C", 1.0, 0.5, 0.4448], ["C", 0.1667, 0.8333, 0.4448], ["C", 0.0, 0.0, 0.4448], ["C", 0.1667, 0.3333, 0.4448], ["C", 0.3333, 0.6667, 0.4448], ["C", 0.3333, 0.1667, 0.4448], ["C", 0.5, 0.5, 0.4448], ["C", 0.6667, 0.8333, 0.4448], ["C", 0.5, 1.0, 0.4448], ["C", 0.6667, 0.3333, 0.4448], ["C", 0.8333, 0.6667, 0.4448], ["C", 0.8333, 0.1667, 0.4448], ["Si", 1.0, 0.5, 0.401], ["Si", 0.1667, 0.8333, 0.401], ["Si", 0.0, 0.0, 0.401], ["Si", 0.1667, 0.3333, 0.401], ["Si", 0.3333, 0.6667, 0.401], ["Si", 0.3333, 0.1667, 0.401], ["Si", 0.5, 0.5, 0.401], ["Si", 0.6667, 0.8333, 0.401], ["Si", 0.5, 1.0, 0.401], ["Si", 0.6667, 0.3333, 0.401], ["Si", 0.8333, 0.6667, 0.401], ["Si", 0.8333, 0.1667, 0.401], ["C", 0.1667, 0.6667, 0.3864], ["C", 0.3333, 0.0, 0.3864], ["C", 0.1667, 0.1667, 0.3864], ["C", 0.3333, 0.5, 0.3864], ["C", 0.5, 0.8333, 0.3864], ["C", 0.5, 0.3333, 0.3864], ["C", 0.6667, 0.6667, 0.3864], ["C", 0.8333, 0.0, 0.3864], ["C", 0.6667, 0.1667, 0.3864], ["C", 0.8333, 0.5, 0.3864], ["C", 0.0, 0.8333, 0.3864], ["C", 0.0, 0.3333, 0.3864], ["H", 0.1667, 0.6667, 0.3616], ["H", 0.3333, 0.0, 0.3616], ["H", 0.1667, 0.1667, 0.3616], ["H", 0.3333, 0.5, 0.3616], ["H", 0.5, 0.8333, 0.3616], ["H", 0.5, 0.3333, 0.3616], ["H", 0.6667, 0.6667, 0.3616], ["H", 0.8333, 0.0, 0.3616], ["H", 0.6667, 0.1667, 0.3616], ["H", 0.8333, 0.5, 0.3616], ["H", 0.0, 0.8333, 0.3616], ["H", 0.0, 0.3333, 0.3616], ["Si", 0.0054, 0.5065, 0.001], ["Si", 0.1728, 0.8414, 0.9988], ["Si", 0.0007, 0.006, 1.0], ["Si", 0.1663, 0.3339, 0.0004], ["Si", 0.3379, 0.6683, 0.0004], ["Si", 0.3354, 0.1705, 0.0004], ["Si", 0.5048, 0.5036, 0.9994], ["Si", 0.6704, 0.835, 0.0023], ["Si", 0.4983, 0.0054, 0.9994], ["Si", 0.6676, 0.3395, 0.0002], ["Si", 0.839, 0.6718, 0.0], ["Si", 0.8308, 0.167, 0.0005], ["C", 0.1724, 0.6731, 0.0141], ["C", 0.3343, 0.0041, 0.0152], ["C", 0.1676, 0.1695, 0.0144], ["C", 0.3355, 0.5006, 0.0141], ["C", 0.5016, 0.8374, 0.014], ["C", 0.501, 0.3373, 0.0147], ["C", 0.6698, 0.6673, 0.0151], ["C", 0.8352, 0.0036, 0.0157], ["C", 0.6664, 0.1706, 0.0139], ["C", 0.8372, 0.5038, 0.0145], ["C", 0.0046, 0.8398, 0.0136], ["C", 1.0, 0.3355, 0.014], ["Si", 0.1679, 0.6683, 0.0581], ["Si", 0.3333, 0.0005, 0.0584], ["Si", 0.1667, 0.1669, 0.0583], ["Si", 0.3338, 0.4999, 0.0582], ["Si", 0.4998, 0.8342, 0.0581], ["Si", 0.5001, 0.3341, 0.0583], ["Si", 0.6671, 0.6662, 0.0585], ["Si", 0.834, 0.0007, 0.0588], ["Si", 0.6663, 0.1672, 0.058], ["Si", 0.8339, 0.5005, 0.0583], ["Si", 0.0011, 0.8348, 0.0579], ["Si", 0.9998, 0.3335, 0.0582], ["C", 0.1667, 0.5, 0.0727], ["C", 0.3333, 0.8333, 0.0727], ["C", 0.1667, 1.0, 0.0727], ["C", 0.3333, 0.3333, 0.0727], ["C", 0.5, 0.6667, 0.0727], ["C", 0.5, 0.1667, 0.0727], ["C", 0.6667, 0.5, 0.0727], ["C", 0.8333, 0.8333, 0.0727], ["C", 0.6667, 1.0, 0.0727], ["C", 0.8333, 0.3333, 0.0727], ["C", 0.0, 0.6667, 0.0727], ["C", 0.0, 0.1667, 0.0727], ["Si", 0.1667, 0.5, 0.1165], ["Si", 0.3333, 0.8333, 0.1165], ["Si", 0.1667, 1.0, 0.1165], ["Si", 0.3333, 0.3333, 0.1165], ["Si", 0.5, 0.6667, 0.1165], ["Si", 0.5, 0.1667, 0.1165], ["Si", 0.6667, 0.5, 0.1165], ["Si", 0.8333, 0.8333, 0.1165], ["Si", 0.6667, 1.0, 0.1165], ["Si", 0.8333, 0.3333, 0.1165], ["Si", 0.0, 0.6667, 0.1165], ["Si", 0.0, 0.1667, 0.1165], ["C", 0.1667, 0.6667, 0.1311], ["C", 0.3333, 0.0, 0.1311], ["C", 0.1667, 0.1667, 0.1311], ["C", 0.3333, 0.5, 0.1311], ["C", 0.5, 0.8333, 0.1311], ["C", 0.5, 0.3333, 0.1311], ["C", 0.6667, 0.6667, 0.1311], ["C", 0.8333, 0.0, 0.1311], ["C", 0.6667, 0.1667, 0.1311], ["C", 0.8333, 0.5, 0.1311], ["C", 0.0, 0.8333, 0.1311], ["C", 0.0, 0.3333, 0.1311], ["Si", 0.1667, 0.6667, 0.1748], ["Si", 0.3333, 0.0, 0.1748], ["Si", 0.1667, 0.1667, 0.1748], ["Si", 0.3333, 0.5, 0.1748], ["Si", 0.5, 0.8333, 0.1748], ["Si", 0.5, 0.3333, 0.1748], ["Si", 0.6667, 0.6667, 0.1748], ["Si", 0.8333, 0.0, 0.1748], ["Si", 0.6667, 0.1667, 0.1748], ["Si", 0.8333, 0.5, 0.1748], ["Si", 0.0, 0.8333, 0.1748], ["Si", 0.0, 0.3333, 0.1748], ["C", 1.0, 0.5, 0.1892], ["C", 0.1667, 0.8333, 0.1892], ["C", 0.0, 0.0, 0.1892], ["C", 0.1667, 0.3333, 0.1892], ["C", 0.3333, 0.6667, 0.1892], ["C", 0.3333, 0.1667, 0.1892], ["C", 0.5, 0.5, 0.1892], ["C", 0.6667, 0.8333, 0.1892], ["C", 0.5, 1.0, 0.1892], ["C", 0.6667, 0.3333, 0.1892], ["C", 0.8333, 0.6667, 0.1892], ["C", 0.8333, 0.1667, 0.1892], ["Si", 1.0, 0.5, 0.233], ["Si", 0.1667, 0.8333, 0.233], ["Si", 0.0, 0.0, 0.233], ["Si", 0.1667, 0.3333, 0.233], ["Si", 0.3333, 0.6667, 0.233], ["Si", 0.3333, 0.1667, 0.233], ["Si", 0.5, 0.5, 0.233], ["Si", 0.6667, 0.8333, 0.233], ["Si", 0.5, 1.0, 0.233], ["Si", 0.6667, 0.3333, 0.233], ["Si", 0.8333, 0.6667, 0.233], ["Si", 0.8333, 0.1667, 0.233], ["C", 0.1667, 0.6667, 0.2476], ["C", 0.3333, 0.0, 0.2476], ["C", 0.1667, 0.1667, 0.2476], ["C", 0.3333, 0.5, 0.2476], ["C", 0.5, 0.8333, 0.2476], ["C", 0.5, 0.3333, 0.2476], ["C", 0.6667, 0.6667, 0.2476], ["C", 0.8333, 0.0, 0.2476], ["C", 0.6667, 0.1667, 0.2476], ["C", 0.8333, 0.5, 0.2476], ["C", 0.0, 0.8333, 0.2476], ["C", 0.0, 0.3333, 0.2476], ["H", 0.1667, 0.6667, 0.2723], ["H", 0.3333, 0.0, 0.2723], ["H", 0.1667, 0.1667, 0.2723], ["H", 0.3333, 0.5, 0.2723], ["H", 0.5, 0.8333, 0.2723], ["H", 0.5, 0.3333, 0.2723], ["H", 0.6667, 0.6667, 0.2723], ["H", 0.8333, 0.0, 0.2723], ["H", 0.6667, 0.1667, 0.2723], ["H", 0.8333, 0.5, 0.2723], ["H", 0.0, 0.8333, 0.2723], ["H", 0.0, 0.3333, 0.2723], ["O", 0.2074, 0.3536, 0.9056], ["Hf", 0.9429, 0.6149, 0.929], ["O", 0.3417, 0.6513, 0.9043], ["Hf", 0.5245, 0.6891, 0.9316], ["N", 0.2964, 0.1787, 0.7299], ["O", 0.5157, 0.5139, 0.9606], ["O", 0.9556, 0.6292, 0.728], ["Hf", 0.0501, 0.0083, 0.8161], ["O", 0.441, 0.4734, 0.7341], ["O", 0.7494, 0.5048, 0.9098], ["Ti", 0.4796, 0.3454, 0.7003], ["O", 0.5066, 0.5301, 0.9022], ["O", 0.3887, 0.6379, 0.8471], ["N", 0.6776, 0.8302, 0.9633], ["O", 0.2084, 0.0714, 0.9134], ["O", 0.2197, 0.4385, 0.7908], ["O", 0.0079, 0.4745, 0.9078], ["Ti", 0.6085, 0.9564, 0.7013], ["N", 0.4763, 0.4927, 0.6762], ["Ti", 0.995, 0.3137, 0.6977], ["Hf", 0.8236, 0.8218, 0.7004], ["Hf", 0.003, 0.3053, 0.808], ["O", 0.6737, 0.8375, 0.6714], ["O", 0.1799, 0.918, 0.7666], ["O", 0.6508, 0.3478, 0.673], ["Ti", 0.6416, 0.1052, 0.8093], ["N", 0.4915, 0.071, 0.7846], ["Ti", 0.6972, 0.8035, 0.8036], ["Ti", 0.838, 0.4947, 0.8172], ["O", 0.2676, 0.1236, 0.8088], ["Hf", 0.1729, 0.4932, 0.9325], ["Ti", 0.8049, 0.9932, 0.9412], ["O", 0.876, 0.3488, 0.7227], ["O", 0.2438, 0.7754, 0.847], ["O", 0.6628, 0.8771, 0.9069], ["Ti", 0.3353, 0.0129, 0.9358], ["Hf", 0.2403, 0.6197, 0.8111], ["O", 0.5725, 0.6236, 0.7896], ["O", 0.0551, 0.7623, 0.8995], ["O", 0.8178, 0.1471, 0.9624], ["O", 0.0011, 0.7779, 0.8142], ["N", 0.6254, 0.9247, 0.792], ["O", 0.0914, 0.4153, 0.8511], ["O", 0.0278, 0.5238, 0.9629], ["O", 0.8267, 0.1783, 0.7803], ["O", 0.6623, 0.3571, 0.9628], ["Ti", 0.171, 0.0273, 0.6978], ["O", 0.9769, 0.4777, 0.6728], ["O", 0.1811, 0.8839, 0.6745], ["O", 0.3354, 0.1786, 0.6715], ["O", 0.5098, 0.2274, 0.9104], ["O", 0.5698, 0.0442, 0.7305], ["Ti", 0.4711, 0.3061, 0.8242], ["O", 0.5155, 0.1704, 0.8442], ["O", 0.5838, 0.9722, 0.8538], ["N", 0.8099, 0.3064, 0.8289], ["O", 0.3324, 0.17, 0.9626], ["Ti", 0.4026, 0.8158, 0.8717], ["O", 0.7552, 0.8383, 0.8443], ["O", 0.9279, 0.5622, 0.8563], ["Ti", 0.3518, 0.4822, 0.8741], ["O", 0.0833, 0.9564, 0.8586], ["Ti", 0.5844, 0.4039, 0.9294], ["O", 0.9441, 0.0743, 0.9064], ["O", 0.0131, 0.9132, 0.7245], ["O", 0.9919, 0.0243, 0.9614], ["O", 0.651, 0.4488, 0.8314], ["Ti", 0.4866, 0.9, 0.7625], ["Ti", 0.1265, 0.1616, 0.927], ["O", 0.7452, 0.6954, 0.7368], ["O", 0.029, 0.5209, 0.8005], ["O", 0.779, 0.9699, 0.7232], ["O", 0.4719, 0.3342, 0.7814], ["Ti", 0.835, 0.4766, 0.7057], ["O", 0.8382, 0.1691, 0.673], ["O", 0.071, 0.1743, 0.7828], ["O", 0.4783, 0.0122, 0.962], ["O", 0.3443, 0.6512, 0.9618], ["O", 0.5112, 0.991, 0.6705], ["O", 0.1571, 0.3306, 0.9619], ["O", 0.7694, 0.1945, 0.8861], ["Ti", 0.922, 0.3863, 0.8678], ["O", 0.3189, 0.7506, 0.7773], ["O", 0.645, 0.4142, 0.7263], ["O", 0.363, 0.3577, 0.8496], ["Hf", 0.9608, 0.7617, 0.7621], ["O", 0.2084, 0.4728, 0.7222], ["Ti", 0.3865, 0.5891, 0.7041], ["Ti", 0.8839, 0.0645, 0.7584], ["Hf", 0.7939, 0.0097, 0.8693], ["O", 0.1874, 0.8552, 0.9604], ["O", 0.4872, 0.7773, 0.7235], ["Ti", 0.0694, 0.7842, 0.8563], ["O", 0.8571, 0.6762, 0.9628], ["O", 0.0069, 0.0037, 0.672], ["O", 0.8326, 0.6692, 0.6726], ["O", 0.3374, 0.6609, 0.6711], ["O", 0.0278, 0.206, 0.7286], ["O", 0.7945, 0.5595, 0.7798], ["O", 0.9535, 0.1244, 0.8375], ["Hf", 0.2294, 0.3291, 0.7504], ["Ti", 0.3318, 0.0968, 0.7702], ["N", 0.879, 0.9028, 0.7821], ["Ti", 0.6145, 0.5213, 0.7608], ["Ti", 0.5635, 0.1285, 0.8812], ["N", 0.4051, 0.95, 0.8993], ["O", 0.1436, 0.3303, 0.6705]]}, "structure_after_r2scan": {"lattice_angstrom": [[9.228, 5.328, 0.0], [-9.228, 5.328, 0.0], [0.0, 0.0, 43.225]], "sites_fractional": [["Si", 0.9943, 0.4945, 0.635], ["Si", 0.1676, 0.8382, 0.6362], ["Si", 0.9986, 0.9987, 0.6336], ["Si", 0.1642, 0.3343, 0.6333], ["Si", 0.3327, 0.6645, 0.6337], ["Si", 0.3328, 0.1666, 0.6332], ["Si", 0.4947, 0.4967, 0.6349], ["Si", 0.6642, 0.8297, 0.6326], ["Si", 0.5024, 0.9973, 0.6335], ["Si", 0.6624, 0.3328, 0.6343], ["Si", 0.8311, 0.6638, 0.6338], ["Si", 0.8352, 0.1662, 0.6338], ["C", 0.1639, 0.6668, 0.6222], ["C", 0.3347, 0.9998, 0.6201], ["C", 0.1651, 0.1659, 0.6197], ["C", 0.3315, 0.4988, 0.6189], ["C", 0.4985, 0.8303, 0.6186], ["C", 0.4975, 0.3325, 0.6192], ["C", 0.664, 0.6629, 0.6196], ["C", 0.8321, 0.9981, 0.6195], ["C", 0.6675, 0.1674, 0.6202], ["C", 0.831, 0.4981, 0.6198], ["C", 0.9994, 0.8321, 0.6199], ["C", 0.9984, 0.3329, 0.6186], ["Si", 0.1658, 0.6668, 0.5768], ["Si", 0.3335, 0.9997, 0.5761], ["Si", 0.1663, 0.1665, 0.5758], ["Si", 0.3333, 0.4998, 0.5757], ["Si", 0.4996, 0.8325, 0.5755], ["Si", 0.4995, 0.3334, 0.5758], ["Si", 0.6657, 0.6654, 0.5759], ["Si", 0.8333, 0.9997, 0.5757], ["Si", 0.6671, 0.1671, 0.5761], ["Si", 0.8329, 0.4995, 0.576], ["Si", 0.0001, 0.833, 0.5761], ["Si", 0.9995, 0.3334, 0.5756], ["C", 0.1667, 0.5, 0.5613], ["C", 0.3333, 0.8333, 0.5613], ["C", 0.1667, 1.0, 0.5613], ["C", 0.3333, 0.3333, 0.5613], ["C", 0.5, 0.6667, 0.5613], ["C", 0.5, 0.1667, 0.5613], ["C", 0.6667, 0.5, 0.5613], ["C", 0.8333, 0.8333, 0.5613], ["C", 0.6667, 1.0, 0.5613], ["C", 0.8333, 0.3333, 0.5613], ["C", 0.0, 0.6667, 0.5613], ["C", 0.0, 0.1667, 0.5613], ["Si", 0.1667, 0.5, 0.5175], ["Si", 0.3333, 0.8333, 0.5175], ["Si", 0.1667, 1.0, 0.5175], ["Si", 0.3333, 0.3333, 0.5175], ["Si", 0.5, 0.6667, 0.5175], ["Si", 0.5, 0.1667, 0.5175], ["Si", 0.6667, 0.5, 0.5175], ["Si", 0.8333, 0.8333, 0.5175], ["Si", 0.6667, 1.0, 0.5175], ["Si", 0.8333, 0.3333, 0.5175], ["Si", 0.0, 0.6667, 0.5175], ["Si", 0.0, 0.1667, 0.5175], ["C", 0.1667, 0.6667, 0.5029], ["C", 0.3333, 0.0, 0.5029], ["C", 0.1667, 0.1667, 0.5029], ["C", 0.3333, 0.5, 0.5029], ["C", 0.5, 0.8333, 0.5029], ["C", 0.5, 0.3333, 0.5029], ["C", 0.6667, 0.6667, 0.5029], ["C", 0.8333, 0.0, 0.5029], ["C", 0.6667, 0.1667, 0.5029], ["C", 0.8333, 0.5, 0.5029], ["C", 0.0, 0.8333, 0.5029], ["C", 0.0, 0.3333, 0.5029], ["Si", 0.1667, 0.6667, 0.4592], ["Si", 0.3333, 0.0, 0.4592], ["Si", 0.1667, 0.1667, 0.4592], ["Si", 0.3333, 0.5, 0.4592], ["Si", 0.5, 0.8333, 0.4592], ["Si", 0.5, 0.3333, 0.4592], ["Si", 0.6667, 0.6667, 0.4592], ["Si", 0.8333, 0.0, 0.4592], ["Si", 0.6667, 0.1667, 0.4592], ["Si", 0.8333, 0.5, 0.4592], ["Si", 0.0, 0.8333, 0.4592], ["Si", 0.0, 0.3333, 0.4592], ["C", 1.0, 0.5, 0.4448], ["C", 0.1667, 0.8333, 0.4448], ["C", 0.0, 0.0, 0.4448], ["C", 0.1667, 0.3333, 0.4448], ["C", 0.3333, 0.6667, 0.4448], ["C", 0.3333, 0.1667, 0.4448], ["C", 0.5, 0.5, 0.4448], ["C", 0.6667, 0.8333, 0.4448], ["C", 0.5, 1.0, 0.4448], ["C", 0.6667, 0.3333, 0.4448], ["C", 0.8333, 0.6667, 0.4448], ["C", 0.8333, 0.1667, 0.4448], ["Si", 1.0, 0.5, 0.401], ["Si", 0.1667, 0.8333, 0.401], ["Si", 0.0, 0.0, 0.401], ["Si", 0.1667, 0.3333, 0.401], ["Si", 0.3333, 0.6667, 0.401], ["Si", 0.3333, 0.1667, 0.401], ["Si", 0.5, 0.5, 0.401], ["Si", 0.6667, 0.8333, 0.401], ["Si", 0.5, 1.0, 0.401], ["Si", 0.6667, 0.3333, 0.401], ["Si", 0.8333, 0.6667, 0.401], ["Si", 0.8333, 0.1667, 0.401], ["C", 0.1667, 0.6667, 0.3864], ["C", 0.3333, 0.0, 0.3864], ["C", 0.1667, 0.1667, 0.3864], ["C", 0.3333, 0.5, 0.3864], ["C", 0.5, 0.8333, 0.3864], ["C", 0.5, 0.3333, 0.3864], ["C", 0.6667, 0.6667, 0.3864], ["C", 0.8333, 0.0, 0.3864], ["C", 0.6667, 0.1667, 0.3864], ["C", 0.8333, 0.5, 0.3864], ["C", 0.0, 0.8333, 0.3864], ["C", 0.0, 0.3333, 0.3864], ["H", 0.1667, 0.6667, 0.3616], ["H", 0.3333, 0.0, 0.3616], ["H", 0.1667, 0.1667, 0.3616], ["H", 0.3333, 0.5, 0.3616], ["H", 0.5, 0.8333, 0.3616], ["H", 0.5, 0.3333, 0.3616], ["H", 0.6667, 0.6667, 0.3616], ["H", 0.8333, 0.0, 0.3616], ["H", 0.6667, 0.1667, 0.3616], ["H", 0.8333, 0.5, 0.3616], ["H", 0.0, 0.8333, 0.3616], ["H", 0.0, 0.3333, 0.3616], ["Si", 0.0029, 0.5033, 0.0009], ["Si", 0.1714, 0.8401, 0.9988], ["Si", 0.9984, 0.0019, 0.9998], ["Si", 0.1646, 0.3307, 0.0001], ["Si", 0.3344, 0.6644, 0.0001], ["Si", 0.3378, 0.1705, 0.9996], ["Si", 0.5033, 0.5006, 0.0003], ["Si", 0.6667, 0.8309, 0.0023], ["Si", 0.497, 0.0019, 0.999], ["Si", 0.6681, 0.3371, 0.0001], ["Si", 0.8368, 0.6682, 0.9996], ["Si", 0.829, 0.1633, 0.9999], ["C", 0.1701, 0.6706, 0.0138], ["C", 0.3342, 0.0032, 0.015], ["C", 0.1675, 0.1666, 0.0137], ["C", 0.3334, 0.4978, 0.0142], ["C", 0.4987, 0.834, 0.014], ["C", 0.5019, 0.3354, 0.0149], ["C", 0.6689, 0.6652, 0.0152], ["C", 0.8333, 0.0005, 0.0154], ["C", 0.6656, 0.1678, 0.0137], ["C", 0.836, 0.5015, 0.0147], ["C", 0.0023, 0.8365, 0.0134], ["C", 0.9984, 0.3326, 0.0138], ["Si", 0.1676, 0.668, 0.0579], ["Si", 0.3334, 0.0005, 0.0582], ["Si", 0.1668, 0.1663, 0.0579], ["Si", 0.3333, 0.4993, 0.0581], ["Si", 0.4991, 0.8335, 0.058], ["Si", 0.5002, 0.3336, 0.0583], ["Si", 0.6672, 0.6659, 0.0585], ["Si", 0.8336, 0.0001, 0.0586], ["Si", 0.6662, 0.1668, 0.0579], ["Si", 0.8336, 0.5001, 0.0582], ["Si", 0.0006, 0.8342, 0.0577], ["Si", 0.9992, 0.3328, 0.058], ["C", 0.1667, 0.5, 0.0727], ["C", 0.3333, 0.8333, 0.0727], ["C", 0.1667, 1.0, 0.0727], ["C", 0.3333, 0.3333, 0.0727], ["C", 0.5, 0.6667, 0.0727], ["C", 0.5, 0.1667, 0.0727], ["C", 0.6667, 0.5, 0.0727], ["C", 0.8333, 0.8333, 0.0727], ["C", 0.6667, 1.0, 0.0727], ["C", 0.8333, 0.3333, 0.0727], ["C", 0.0, 0.6667, 0.0727], ["C", 0.0, 0.1667, 0.0727], ["Si", 0.1667, 0.5, 0.1165], ["Si", 0.3333, 0.8333, 0.1165], ["Si", 0.1667, 1.0, 0.1165], ["Si", 0.3333, 0.3333, 0.1165], ["Si", 0.5, 0.6667, 0.1165], ["Si", 0.5, 0.1667, 0.1165], ["Si", 0.6667, 0.5, 0.1165], ["Si", 0.8333, 0.8333, 0.1165], ["Si", 0.6667, 1.0, 0.1165], ["Si", 0.8333, 0.3333, 0.1165], ["Si", 0.0, 0.6667, 0.1165], ["Si", 0.0, 0.1667, 0.1165], ["C", 0.1667, 0.6667, 0.1311], ["C", 0.3333, 0.0, 0.1311], ["C", 0.1667, 0.1667, 0.1311], ["C", 0.3333, 0.5, 0.1311], ["C", 0.5, 0.8333, 0.1311], ["C", 0.5, 0.3333, 0.1311], ["C", 0.6667, 0.6667, 0.1311], ["C", 0.8333, 0.0, 0.1311], ["C", 0.6667, 0.1667, 0.1311], ["C", 0.8333, 0.5, 0.1311], ["C", 0.0, 0.8333, 0.1311], ["C", 0.0, 0.3333, 0.1311], ["Si", 0.1667, 0.6667, 0.1748], ["Si", 0.3333, 0.0, 0.1748], ["Si", 0.1667, 0.1667, 0.1748], ["Si", 0.3333, 0.5, 0.1748], ["Si", 0.5, 0.8333, 0.1748], ["Si", 0.5, 0.3333, 0.1748], ["Si", 0.6667, 0.6667, 0.1748], ["Si", 0.8333, 0.0, 0.1748], ["Si", 0.6667, 0.1667, 0.1748], ["Si", 0.8333, 0.5, 0.1748], ["Si", 0.0, 0.8333, 0.1748], ["Si", 0.0, 0.3333, 0.1748], ["C", 1.0, 0.5, 0.1892], ["C", 0.1667, 0.8333, 0.1892], ["C", 0.0, 0.0, 0.1892], ["C", 0.1667, 0.3333, 0.1892], ["C", 0.3333, 0.6667, 0.1892], ["C", 0.3333, 0.1667, 0.1892], ["C", 0.5, 0.5, 0.1892], ["C", 0.6667, 0.8333, 0.1892], ["C", 0.5, 1.0, 0.1892], ["C", 0.6667, 0.3333, 0.1892], ["C", 0.8333, 0.6667, 0.1892], ["C", 0.8333, 0.1667, 0.1892], ["Si", 1.0, 0.5, 0.233], ["Si", 0.1667, 0.8333, 0.233], ["Si", 0.0, 0.0, 0.233], ["Si", 0.1667, 0.3333, 0.233], ["Si", 0.3333, 0.6667, 0.233], ["Si", 0.3333, 0.1667, 0.233], ["Si", 0.5, 0.5, 0.233], ["Si", 0.6667, 0.8333, 0.233], ["Si", 0.5, 1.0, 0.233], ["Si", 0.6667, 0.3333, 0.233], ["Si", 0.8333, 0.6667, 0.233], ["Si", 0.8333, 0.1667, 0.233], ["C", 0.1667, 0.6667, 0.2476], ["C", 0.3333, 0.0, 0.2476], ["C", 0.1667, 0.1667, 0.2476], ["C", 0.3333, 0.5, 0.2476], ["C", 0.5, 0.8333, 0.2476], ["C", 0.5, 0.3333, 0.2476], ["C", 0.6667, 0.6667, 0.2476], ["C", 0.8333, 0.0, 0.2476], ["C", 0.6667, 0.1667, 0.2476], ["C", 0.8333, 0.5, 0.2476], ["C", 0.0, 0.8333, 0.2476], ["C", 0.0, 0.3333, 0.2476], ["H", 0.1667, 0.6667, 0.2723], ["H", 0.3333, 0.0, 0.2723], ["H", 0.1667, 0.1667, 0.2723], ["H", 0.3333, 0.5, 0.2723], ["H", 0.5, 0.8333, 0.2723], ["H", 0.5, 0.3333, 0.2723], ["H", 0.6667, 0.6667, 0.2723], ["H", 0.8333, 0.0, 0.2723], ["H", 0.6667, 0.1667, 0.2723], ["H", 0.8333, 0.5, 0.2723], ["H", 0.0, 0.8333, 0.2723], ["H", 0.0, 0.3333, 0.2723], ["O", 0.1786, 0.3301, 0.9045], ["Hf", 0.897, 0.5671, 0.929], ["O", 0.3215, 0.6268, 0.904], ["Hf", 0.5097, 0.6704, 0.9327], ["N", 0.2761, 0.1396, 0.7319], ["O", 0.5103, 0.5037, 0.9616], ["O", 0.9487, 0.61, 0.7276], ["Hf", 0.0393, 0.9687, 0.8133], ["O", 0.4232, 0.4354, 0.7318], ["O", 0.7046, 0.472, 0.909], ["Ti", 0.4784, 0.3323, 0.6982], ["O", 0.4767, 0.5005, 0.9044], ["O", 0.3669, 0.6089, 0.847], ["N", 0.6651, 0.8186, 0.9632], ["O", 0.1996, 0.0606, 0.9141], ["O", 0.1991, 0.404, 0.7912], ["O", 0.9768, 0.4354, 0.9084], ["Ti", 0.5706, 0.907, 0.702], ["N", 0.4749, 0.4818, 0.6752], ["Ti", 0.9955, 0.3, 0.6982], ["Hf", 0.8108, 0.8036, 0.7004], ["Hf", 0.9814, 0.264, 0.8083], ["O", 0.6661, 0.8254, 0.6708], ["O", 0.1335, 0.9047, 0.7758], ["O", 0.6489, 0.3412, 0.6721], ["Ti", 0.6154, 0.0674, 0.8096], ["N", 0.4656, 0.0319, 0.7848], ["Ti", 0.6727, 0.7685, 0.8045], ["Ti", 0.822, 0.4633, 0.8167], ["O", 0.2592, 0.1118, 0.8112], ["Hf", 0.1528, 0.4761, 0.9324], ["Ti", 0.7932, 0.979, 0.9415], ["O", 0.8681, 0.3278, 0.7225], ["O", 0.2136, 0.7367, 0.8475], ["O", 0.6472, 0.8518, 0.9072], ["Ti", 0.3356, 0.0045, 0.9357], ["Hf", 0.2127, 0.5813, 0.8118], ["O", 0.5526, 0.5932, 0.7878], ["O", 0.0101, 0.7171, 0.9001], ["O", 0.8139, 0.1388, 0.9619], ["O", 0.9583, 0.7208, 0.8161], ["N", 0.5922, 0.8843, 0.7942], ["O", 0.0712, 0.3825, 0.8502], ["O", 0.0175, 0.5146, 0.9626], ["O", 0.8059, 0.1386, 0.7796], ["O", 0.6696, 0.3541, 0.9623], ["Ti", 0.1596, 0.0083, 0.698], ["O", 0.9717, 0.4685, 0.6728], ["O", 0.1756, 0.8714, 0.6742], ["O", 0.3295, 0.169, 0.6718], ["O", 0.4942, 0.1939, 0.9113], ["O", 0.5081, 0.9816, 0.7301], ["Ti", 0.4517, 0.2789, 0.8254], ["O", 0.4976, 0.1423, 0.8444], ["O", 0.5587, 0.9383, 0.8541], ["N", 0.7892, 0.2693, 0.8282], ["O", 0.3521, 0.1814, 0.9617], ["Ti", 0.3768, 0.7844, 0.8716], ["O", 0.7262, 0.7974, 0.8454], ["O", 0.9016, 0.5175, 0.857], ["Ti", 0.3311, 0.4572, 0.8751], ["O", 0.0719, 0.9226, 0.8565], ["Ti", 0.5506, 0.3684, 0.932], ["O", 0.9256, 0.0441, 0.9055], ["O", 0.999, 0.8872, 0.7244], ["O", 0.9841, 0.015, 0.9612], ["O", 0.6348, 0.4195, 0.8293], ["Ti", 0.4547, 0.8519, 0.7636], ["Ti", 0.1083, 0.1434, 0.9259], ["O", 0.7301, 0.6684, 0.7358], ["O", 0.0047, 0.4816, 0.8], ["O", 0.7514, 0.9464, 0.723], ["O", 0.4507, 0.3017, 0.7807], ["Ti", 0.8293, 0.456, 0.7052], ["O", 0.8543, 0.1693, 0.6716], ["O", 0.0539, 0.1388, 0.782], ["O", 0.4802, 0.005, 0.9614], ["O", 0.3344, 0.642, 0.9615], ["O", 0.5154, 0.9849, 0.6706], ["O", 0.1518, 0.3232, 0.9616], ["O", 0.7467, 0.1579, 0.8859], ["Ti", 0.8992, 0.347, 0.8675], ["O", 0.2808, 0.7152, 0.7776], ["O", 0.6362, 0.3906, 0.7256], ["O", 0.3533, 0.3365, 0.8514], ["Hf", 0.9328, 0.7283, 0.7617], ["O", 0.193, 0.4462, 0.7241], ["Ti", 0.3652, 0.5527, 0.7022], ["Ti", 0.8695, 0.0338, 0.7576], ["Hf", 0.7726, 0.9729, 0.8691], ["O", 0.1895, 0.8614, 0.9609], ["O", 0.4686, 0.7288, 0.7256], ["Ti", 0.0389, 0.7433, 0.8573], ["O", 0.849, 0.6658, 0.9622], ["O", 0.0004, 0.9932, 0.6722], ["O", 0.8276, 0.663, 0.6719], ["O", 0.3428, 0.6599, 0.6715], ["O", 0.0177, 0.178, 0.7275], ["O", 0.7732, 0.5223, 0.7782], ["O", 0.9313, 0.0847, 0.8367], ["Hf", 0.2143, 0.2995, 0.751], ["Ti", 0.3159, 0.0764, 0.7723], ["N", 0.851, 0.8694, 0.7819], ["Ti", 0.5965, 0.4881, 0.7601], ["Ti", 0.5441, 0.0965, 0.8811], ["N", 0.3816, 0.921, 0.8992], ["O", 0.1572, 0.3427, 0.6708]]}, "definitions": "The barrier for holes is the channel's valence edge less the insulator's, and that for electrons is the insulator's conduction edge less the channel's. By our own rule, the glass's valence edge passes over one filled level for every 20 anions, which in oxides usually puts it 0.2 to 0.7 eV under the highest, and with nitrogen can put it further. Its conduction edge passes over up to as many empty levels that are spread over fewer than ten atoms.", "run_times": ["r²SCAN and HSE06 on the channel's crystal (8 atoms): 8 s on 16 vCPUs (Intel Xeon).", "melt, quench and vibrations of the glass with PET-MAD, 6 runs (105 atoms): 2,094 to 2,647 s each on 4 vCPUs (AMD EPYC).", "r²SCAN relaxation of the glass in the DFT code, 6 runs (105 atoms): 173 to 1,359 s each on 16 vCPUs (AMD EPYC, Intel Xeon).", "levels of the glass in the DFT code, once with HSE06 and twice with dielectric-dependent PBE0, 6 runs (105 atoms): 289 to 811 s each on 16 vCPUs (AMD EPYC, Intel Xeon).", "melt and quench of the insulator on the channel with PET-MAD, 10 runs (275 atoms): 586 to 1,307 s each on 16 vCPUs (AMD EPYC, Intel Xeon).", "r²SCAN relaxation of the stack in the DFT code, 10 runs (371 atoms): 174 to 463 s each on 16 vCPUs (AMD EPYC, Intel Xeon)."]}